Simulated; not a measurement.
{"formula": "Na2LiAlAs2", "space_group": "Cmce", "property": "relaxed structure and formation energy", "method": {"name": "r²SCAN", "program": "dft", "known_error": "On compounds other than oxides and halides in our tests, it missed measured formation enthalpies by 0.06 eV per atom and volumes by 1.6% on average. Its competing phases and elements may have used any of our builds. Put on one zero, their energies agreed within 0.13 meV per atom in nine of ten, but about one magnetic run in fifty ended in another state."}, "notes": ["A learned potential took the relaxation's first steps, and DFT finished it. No distortion of lower symmetry was looked for, except any that an order of spins or orbitals brings, so the crystal may be unstable against one.", "The hull is built from a list of measured and predicted phases of these elements, in the same method. Most of those were relaxed by a learned potential and then loosely by DFT, which in a few left the potential's cell as it was.", "A label such as Na1 counts that element's sites, in the structure's order.", "The formation energy is relative to bcc Na, bcc Li, fcc Al and black As (not its usual form).", "The gap in r²SCAN is typically 20 to 30% too narrow, by our tests."], "caution": "Some of these results are doubtful; see the notes after them.", "values": {"formation_energy_eV_per_atom": -0.773, "energy_above_hull_meV_per_atom": 0, "cohesive_energy_eV_per_atom": 2.95, "band_gap_eV": 1.96, "gap_is_direct": true, "least_direct_gap_eV": 1.96, "density_g_per_cm3": 3.11, "volume_Å3_per_atom": 20.46, "magnetic_order": "none", "dimensions_of_bonding": 3, "is_polar": false, "nearest_neighbours_Å": {"Al–As": 2.49, "Li–As": 2.59, "Na–As": 3.01}, "neighbours": {"Na1": "5 As (1 at 3.01 and 4 at 3.15 Å) [NaAs₅ square pyramid]", "Na2": "5 As (1 at 3.02, 2 at 3.12 and 2 at 3.14 Å) and 2 Li at 3.12 Å", "Li": "4 As (2 at 2.59 and 2 at 2.66 Å), 1 Li at 2.84 Å and 3 Al (2 at 2.97 and 1 at 2.99 Å) [LiAs₄ tetrahedron, angles 106 to 115°]", "Al": "4 As (2 at 2.49 and 2 at 2.52 Å), 3 Li (2 at 2.97 and 1 at 2.99 Å) and 1 Al at 3.07 Å [AlAs₄ tetrahedron, angles 104 to 113°]", "As1": "2 Al at 2.52 Å, 2 Li at 2.59 Å and 5 Na (1 at 3.01, 2 at 3.14 and 2 at 3.15 Å)", "As2": "2 Al at 2.49 Å, 2 Li at 2.66 Å and 5 Na (1 at 3.02, 2 at 3.12 and 2 at 3.15 Å)"}, "shortest_distances_of_other_pairs_Å": {"Na–Al": 3.24, "Na–Na": 3.56}, "lowest_mixture_of_other_formulas": [{"formula": "Na3AlAs2", "space_group": "Ibam", "share_of_atoms": 0.667, "formation_energy_eV_per_atom": -0.661, "structure_is_from": "the Materials Project"}, {"formula": "Li3AlAs2", "space_group": "Ibam", "share_of_atoms": 0.333, "formation_energy_eV_per_atom": -0.763, "structure_is_by_analogy": true}], "energy_above_that_mixture_meV_per_atom": -78}, "structure": {"cell": {"a": 11.881, "b": 13.94, "c": 5.93}, "sites": [["Na", "8e", 0.25, 0.1796, 0.25], ["Na", "8f", 0, 0.1769, 0.7162], ["Li", "8d", 0.3806, 0, 0], ["Al", "8d", 0.1293, 0, 0], ["As", "8e", 0.25, 0.3957, 0.25], ["As", "8f", 0, 0.1066, 0.2164]], "relaxed_in": "r²SCAN", "before_relaxation": {"source": "a guess, made by putting other elements into another crystal's structure, and relaxing or resizing it with learned potentials", "space_group": "Cmce", "cell": {"a": 11.896, "b": 13.948, "c": 5.933}, "sites": [["Na", "8e", 0.25, 0.1798, 0.25], ["Na", "8f", 0, 0.1769, 0.7102], ["Li", "8d", 0.3804, 0, 0], ["Al", "8d", 0.1297, 0, 0], ["As", "8e", 0.25, 0.3956, 0.25], ["As", "8f", 0, 0.1069, 0.2153]]}}, "notes_on_the_results": {"notes": ["Through its 5 As, each Na shares edges with 8 Na, 2 Li and 2 Al, and corners with 4 Na (Na–As–Na 141 to 143°), 6 Li and 6 Al. Through its 4 As, Li shares edges with 4 Na, 1 Li and 3 Al, and corners with 12 Na, 2 Li (Li–As–Li 112°) and 2 Al. Through its 4 As, Al shares edges with 4 Na, 3 Li and 1 Al, and corners with 12 Na, 2 Li and 2 Al (Al–As–Al 110°).", "Learned potentials relaxed some other structures of this formula and put them higher, and DFT didn't calculate them, so one may still be lower. The nearest is in space group Ibam, and is estimated to lie about 10 meV per atom higher.", "The relaxed crystal is itself among the listed phases, one built by analogy with a form of Na₂LiGaAs₂.", "No moments survive from a start with parallel spins.", "The band gap is direct, at Γ."]}, "run_times": {"relaxation_and_ground_state": ["The learned potential PET-MAD, first guess at the structure, which DFT may not use (24 atoms): 12 s on 4 vCPUs (AMD EPYC).", "r²SCAN single point (24 atoms, 24 k-points, spin-polarised): 25 s on 4 vCPUs (Intel Xeon).", "r²SCAN single point (24 atoms, 80 k-points): 10 s on 16 vCPUs (Intel Xeon).", "r²SCAN relaxation (24 atoms, 24 k-points, 4 steps): 15 s on 16 vCPUs (Intel Xeon).", "r²SCAN single point with band energies (24 atoms, 24 k-points, bands at 48 k-points): 17 s on 16 vCPUs (Intel Xeon).", "r²SCAN single point with band energies (24 atoms, 24 k-points, bands at 4 k-points): 18 s on 4 vCPUs (Intel Xeon).", "Together these used 15 vCPU-minutes."]}}